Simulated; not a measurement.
{"formula": "Co7Ni2Ir", "space_group": "C2/m", "property": "magnetocrystalline anisotropy and orbital moments", "method": {"name": "r²SCAN with spin–orbit coupling, in the projected form, by second variation, summed by tetrahedra, without the spins' canting", "program": "dft", "known_error": "On 20 ferromagnetic metals in our tests, given their measured structures and orders, it had the measured easy direction for 16 and the anisotropy constant within a factor of two for 10, but another order can reverse its sign. r²SCAN has no unique form for spins that can tilt. On 60 random magnets with small cells, in the DFT code but with smearing, older PAW data and coarser k-meshes, the spin–orbit part in its multicollinear form, which we trust less, differed from the projected form's by a median of 21%, and had the other sign for 6."}, "notes": ["The anisotropy field is 2K/M, the magnetic hardness is √(K/μ₀M²), and the bound on the energy product is for a coercivity as large as that field.", "With so heavy an element, second variation can be a third off a self-consistent result.", "The anisotropy is for 0 K, and includes the dipolar energy. We haven't tested the orbital moments against measurements.", "An element's sites are numbered as they come in the structure.", "The remaining notes are on the crystal's structure and ground state.", "r²SCAN puts the magnetic metals Cr, Fe and Co too low in energy beside many of their compounds, so one that has been made can seem unstable, most of all where that element is among its competing phases.", "r²SCAN can give a metal moments that are too large, or that the real one lacks, and can choose the wrong order."], "structure": {"cell": {"a": 13.172, "b": 2.559, "c": 6.884, "beta": 105.13}, "sites": [["Co", "2a", 0, 0, 0], ["Co", "4i", 0.2017, 0, 0.6002], ["Co", "4i", 0.3964, 0, 0.7084], ["Co", "4i", 0.398, 0, 0.189], ["Ni", "4i", 0.2024, 0, 0.1012], ["Ir", "2c", 0, 0, 0.5]], "relaxed_in": "r²SCAN", "starting_structure": "a calculated one from the Alexandria database"}, "values": {"anisotropy_constant_MJ_per_m3": 1.48, "anisotropy_energy_meV_per_magnetic_atom": 0.12, "easy_axis": "[304]", "hard_axis": "b", "direction_is_clear_of_the_k_point_error": true, "anisotropy_field_T": 2.3, "magnetic_hardness_parameter": 0.86, "bound_on_the_energy_product_kJ_per_m3": 504, "spin_magnetisation_T": 1.59, "orbital_moments_μB": {"spins along [304]": {"Co1": 0.079, "Co2": 0.083, "Co3": 0.083, "Co4": 0.091, "Ni": 0.046, "Ir": 0.085}, "spins along [−0.28 0 1]": {"Co1": 0.076, "Co2": 0.085, "Co3": 0.087, "Co4": 0.078, "Ni": 0.044, "Ir": 0.087}}}, "ground_state": {"method": "r²SCAN", "program": "dft", "energy_above_hull_meV_per_atom": 58, "magnetic_order": "ferromagnetic"}, "notes_on_the_results": {"notes": ["Spin–orbit coupling is added to the collinear state by second variation. In r²SCAN the spin moments within atomic spheres are Co1 1.99, Co2 2.02, Co3 1.98, Co4 2.00, Ni 0.78, Ir 0.70 μB. The magnetic atoms are taken to be those of Co1, Co2, Co3, Co4 and Ni.", "The easiest direction is [304]. Spins along [−0.28 0 1] cost 0.115 meV per magnetic atom more, and along b, the hardest, 0.359. The barrier between the first two is K = 1.48 MJ/m³, to within about 0.23 from the k-points and how they are summed.", "In meV per magnetic atom, the energy along [−0.28 0 1] less that along [304] is made of +0.080 from spin–orbit coupling in second variation with smearing, +0.036 from removing the smearing and −0.001 from the dipolar fields between the atoms (without a sample's shape). Half the change in each element's spin–orbit energy is Co +0.037, Ni +0.021, Ir +0.002. That splits what two elements cause together equally between them, and would add up to the first part if second order were exact.", "Orbital moments are means over a site's atoms, projected on orthogonalised (Löwdin) atomic orbitals, in second variation, and positive where parallel to the atom's spin.", "The dipolar part is summed over the spin density of the run without spin–orbit coupling. It leaves out each atom's field on itself, taking an atom to be all the points that lie nearest to it.", "In its projected form, r²SCAN sees the spin density only along the direction that is being tested, so a tilt of the spins away from that direction has no exchange field. Symmetry lets the spins cant when they lie along some of these directions. The projected form leaves out the energy of that canting, which can exceed the whole anisotropy, and reverse its sign.", "The finest k-mesh has 10,935 points. The directions' energies are summed on it by tetrahedra, which have no smearing but converge more slowly with the k-mesh. The density, the spin and orbital moments and the elements' shares have a Gaussian smearing of 0.1 eV. The PAW data and the cutoff, of 627 eV, are the defaults of the DFT code."]}, "run_times": {"this_property": ["r²SCAN single point (10 atoms, 405 k-points, spin-polarised): 32 s on 8 vCPUs (Intel Xeon).", "NumPy and SciPy, dipolar sum over the spin density: 3 s on 8 vCPUs (Intel Xeon).", "r²SCAN single point with force-theorem magnetic anisotropy, continued from the converged state, 2 runs (10 atoms, 405 k-points, spin-polarised): 8.1 min (3,240-point k-mesh for the non-self-consistent bands) and 19 min (10,935-point k-mesh for the non-self-consistent bands) on 8 vCPUs (Intel Xeon).", "Together these used 3.7 vCPU-hours."]}}